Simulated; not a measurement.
{"formula": "Y2Ag2Al3", "space_group": "Cmcm", "property": "orbital make-up of the electronic states", "method": {"name": "r²SCAN, with Löwdin's projections of the states", "program": "our DFT code", "known_error": "In our tests on 61 crystals, our DFT code and VASP agreed within 0.05 eV on a centre and 1 point on a share nine times in ten, but another choice of orbitals often changes a share by 10 to 60% of itself, and typically moves a centre by 0.1 eV, or by 0.3 for an early metal's d and 0.7 for a metal's p."}, "notes": ["Our DFT code projects the states on free atoms' orbitals, made orthogonal by Löwdin's method, and our own script averages over energy, so counts and shares are approximate.", "A shell's centre is the mean energy of the middle 80% of its filled states, over all its element's atoms, and its marks are the means around their 10% and 90% points. Its count includes its share of the bonds, so a formally empty shell has one too.", "Energies are from the Fermi level, and states are counted down to −12 eV, or −17 for Y 4d and Al 3p. A shell may have gaps between its marks, so its centre is a mean and needn't be a level. Weight in a distant band can pull a mark far out, and the centre too.", "Densities of states are of both spins, and are converged to about 5%, except beside narrow peaks and in dips. Those at the Fermi level are averaged over about 0.1 eV, so beside a steep edge they take in its tail.", "The rest of the states lies in shells that aren't named, such as most elements' outer s, or in no orbital, as between the atoms. Most metals' empty p shells aren't projected on, so their neighbours' counts and shares take in part of that weight.", "The d shell of Y is wide enough to take in part of the neighbours' states, so its weight in the filled states and at the Fermi level can be too high."], "values": {"filled_shells": {"Y 4d": {"electrons_per_atom": 2.1, "centre_eV": -1.79, "lower_mark_eV": -5.6, "upper_mark_eV": -0.2}, "Ag 4d": {"electrons_per_atom": 9.7, "centre_eV": -5.34, "lower_mark_eV": -6.1, "upper_mark_eV": -4.4}, "Al 3p": {"electrons_per_atom": 2.5, "centre_eV": -2.23, "lower_mark_eV": -5.7, "upper_mark_eV": -0.4}}, "states_at_the_fermi_level_per_eV_per_atom": 0.61, "mean_states_per_eV_per_atom_in_ranges_from_the_fermi_level": {"−1.5 to 0 eV": 0.62, "−0.3 to 0 eV": 0.67, "0 to 0.3 eV": 0.64, "0 to 1.5 eV": 0.39}, "shares_at_the_fermi_level_percent": {"Y 4d": 45, "Al 3p": 41, "Ag 4d": 5, "the rest": 9}, "states_at_the_fermi_level_per_eV_per_atom_of_its_element": {"Y 4d": 0.97, "Ag 4d": 0.11, "Al 3p": 0.59}}, "structure": {"cell": {"a": 4.328, "b": 18.819, "c": 7.299}, "sites": [["Y", "4c", 0, 0.0506, 0.25], ["Y", "4c", 0, 0.8436, 0.25], ["Ag", "8f", 0, 0.3098, 0.5545], ["Al", "4c", 0, 0.2238, 0.25], ["Al", "8f", 0, 0.4397, 0.0743]], "relaxed_in": "r²SCAN", "starting_structure": "a calculated one from the Alexandria database"}, "ground_state": {"method": "r²SCAN", "program": "our DFT code", "energy_above_hull_meV_per_atom": 90, "magnetic_order": "none"}, "notes_on_the_results": {"notes": ["Within 1.5 eV of the Fermi level the density of states, per eV and atom and averaged over about 0.1 eV, is highest (0.79) at −0.50 eV. It stays above half of that from −1.93 to +0.47 eV, which reaches beyond those 1.5 eV. Within 1.5 eV of the Fermi level it is lowest (0.17) at +0.90 eV."]}, "run_times": {"this_property": ["Our DFT code, r²SCAN single point with density of states (14 atoms, 405 k-points, 2,304-point k-mesh for the density of states): 83 s on 16 vCPUs (Intel Xeon)."]}}